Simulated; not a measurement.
{"formula": "Li2MnNpO6", "space_group": "R3", "property": "effective masses", "method": {"name": "r²SCAN without spin–orbit coupling or phonons, as the bare bands' conductivity masses, averaged over each edge's carriers at 300 K", "program": "The DFT code and BoltzTraP2 26.3.1"}, "notes": ["A carrier's mass is the harmonic mean over directions.", "The distance to the next band is the least at one k-point, among the states within 0.1 eV of the edge.", "A density-of-states mass is that of one band with both spins which would hold as many carriers.", "The moments are held in their order, which a real crystal may have lost at 300 K. Another order, even of nearly the same energy, can halve or double a heavy mass.", "Values are capped at 50 mₑ. A heavier mass is only rough, and the interpolation's noise can make it far too light.", "In reality an actinide's 5f bands are much changed by spin–orbit coupling and by correlation, which are left out, so the figures for any edge that is made of them are only a rough guide.", "Coordinates of k are in the reciprocal axes of the conventional cell.", "The remaining notes are on the crystal's structure and ground state.", "A partly filled 5f shell has several states in r²SCAN, and a calculation can end in one that is up to 0.1 eV per atom above the lowest, with another gap and another ranking of the magnetic orders.", "The ground state's moments on neptunium are the spins alone, without the orbital moments that spin–orbit coupling brings. The real moments on neptunium, and their order, may be quite different, or they may vanish.", "r²SCAN puts the filled 5f levels of neptunium too high and the empty ones too low, so the real gap may be much wider than r²SCAN's, as it was by 1.5 to 2 eV in our tests of three dioxides.", "r²SCAN can choose the wrong magnetic order, or give one to a crystal that really has none."], "caution": "Some of these results are doubtful; see the notes after them.", "structure": {"cell": {"a": 5.127, "c": 13.638}, "sites": [["Li", "3a", 0, 0, 0], ["Li", "3a", 0, 0, 0.5004], ["Mn", "3a", 0, 0, 0.214], ["Np", "3a", 0, 0, 0.7152], ["O", "9b", 0.0066, 0.6287, 0.9565], ["O", "9b", 0.0529, 0.3604, 0.7961]], "relaxed_in": "r²SCAN", "starting_structure": "a calculated one from the Alexandria database"}, "values": {"electron_mass_mₑ": 1.9, "electron_masses_by_direction_mₑ": {"in the ab plane": 2.3, "along c": 1.4}, "electron_density_of_states_mass_mₑ": 2.8, "effective_density_of_conduction_states_at_300_K_per_cm3": 1.2e+20, "conduction_bottom_at": "zone-boundary point k = (0.5, 0, 0.5)", "distance_to_the_next_conduction_band_of_its_spin_eV": 0.31, "distance_to_the_conduction_bottom_of_the_other_spin_eV": 0.5, "hole_mass_mₑ": "over 50", "hole_masses_by_direction_mₑ": {"in the ab plane": "over 50", "along c": "over 50"}, "hole_density_of_states_mass_mₑ": 15, "effective_density_of_valence_states_at_300_K_per_cm3": 1.5e+21, "valence_top_at": "zone-boundary point k = (0, 0, 1.5)", "distance_to_the_next_valence_band_of_its_spin_eV": 0.29, "distance_to_the_valence_top_of_the_other_spin_eV": 0.46}, "ground_state": {"method": "r²SCAN", "program": "dft", "energy_above_hull_meV_per_atom": 61, "magnetic_order": "ferromagnetic"}, "notes_on_the_results": {"notes": ["Holes, whose edge lies at the zone-boundary point k = (0, 0, 1.5): 54 mₑ in the ab plane and 520 along c, with a harmonic mean of 77. Their density-of-states mass, that of one band with both spins which would hold as many carriers as all their valleys do, is 15.0 mₑ. At the edge's own wavevector, the next band of its spin lies 0.49 eV lower. Among the states within 0.1 eV of the edge, that vertical distance falls to about 0.29 eV. The other spin's edge lies about 0.46 eV lower.", "HSE06 puts the valence top near k = (0.25, 0, 1), so the holes' masses may differ from these.", "The gap of these bands, 1.28 eV, is well under HSE06's, 2.67, so their edges may be other states than the real ones, or have other shapes.", "The remaining notes are on the crystal's structure and ground state.", "The crystal's relaxation began in space group P1 with 10 atoms in the primitive cell, and ended within 0.03 Å of the higher symmetry of space group R3.", "The gap depends on the magnetic order: on the k-points of the final runs in r²SCAN, an order with opposed spins at +1.5 meV per Mn or Np atom has a gap about 0.3 eV wider than the given order's."], "on_the_method": {"known_error": "We have no test on magnets or on bands as narrow as its holes', whose masses depend strongly on the functional, and whose real carriers often hop as small polarons."}}, "run_times": {"this_property": ["r²SCAN single point with band energies, 5 runs (10 atoms, 8×8×8 k-mesh, spin-polarised): from 15 s (bands at 90 k-points) to 52 s (bands at 298 k-points) on 16 vCPUs, summing to 2.5 min.", "BoltzTraP2, band interpolation and Boltzmann transport (10 atoms, 5 bands, 607 irreducible k-points): 10 s on 4 vCPUs (AMD EPYC).", "Together these used 41 vCPU-minutes."]}}